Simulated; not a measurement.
{"formula": "Ta3Nb8", "space_group": "C2/m", "property": "electric field gradients and quadrupole couplings", "method": {"name": "r²SCAN", "program": "dft", "known_error": "In our tests on 74 crystals, 83 quadrupole couplings of various elements lay typically 10% from the measured ones, and within 25% four times in five, though small ones can be far off."}, "notes": ["The gradients are for atoms at rest. Vzz is the tensor's principal value of largest size. A coupling is the size of eQVzz/h, for the isotope's tabulated quadrupole moment Q (Stone, IAEA, INDC(NDS)-0833, 2021). A site's number counts its element's sites in the structure's order.", "Spin–orbit coupling is left out, which can move the gradients at and beside Ta. In our tests it moved some heavy elements' by next to nothing, and Bi's in Bi₂Se₃ by over half."], "caution": "Some of these results are doubtful; see the notes after them.", "structure": {"cell": {"a": 13.578, "b": 4.698, "c": 7.162, "beta": 119.78}, "sites": [["Ta", "2a", 0, 0, 0], ["Ta", "4i", 0.27, 0, 0.3616], ["Nb", "4i", 0.0911, 0, 0.4571], ["Nb", "4i", 0.1821, 0, 0.9047], ["Nb", "4i", 0.3643, 0, 0.8204], ["Nb", "4i", 0.4566, 0, 0.2738]], "relaxed_in": "r²SCAN", "starting_structure": "a guess, made by putting other elements into another crystal's structure, and relaxing or resizing it with learned potentials"}, "values": {"sites": {"Ta1": {"Vzz_1e21_V_per_m2": -2.55, "asymmetry": 0.16, "isotope": "181Ta", "quadrupole_coupling_size_MHz": 196, "highest_NQR_line_MHz": 41.8}, "Ta2": {"Vzz_1e21_V_per_m2": null}, "Nb1": {"Vzz_1e21_V_per_m2": 0.92, "asymmetry": 0.77, "Vzz_axis": "at 33° to its shortest bond (to Nb)", "isotope": "93Nb", "quadrupole_coupling_size_MHz": 7.11, "highest_NQR_line_MHz": 1.13}, "Nb2": {"Vzz_1e21_V_per_m2": 0.73, "asymmetry": 0.13, "Vzz_axis": "at 35° to its shortest bond (to Nb)", "isotope": "93Nb", "quadrupole_coupling_size_MHz": 5.62, "highest_NQR_line_MHz": 0.935}, "Nb3": {"Vzz_1e21_V_per_m2": 2.12, "asymmetry": 0.41, "Vzz_axis": "at 14° to its shortest bond (to Nb)", "isotope": "93Nb", "quadrupole_coupling_size_MHz": 16.4, "highest_NQR_line_MHz": 2.69}, "Nb4": {"Vzz_1e21_V_per_m2": 0.98, "asymmetry": 0.49, "Vzz_axis": "towards a neighbouring Nb", "isotope": "93Nb", "quadrupole_coupling_size_MHz": 7.59, "highest_NQR_line_MHz": 1.24}}}, "ground_state": {"method": "r²SCAN", "program": "dft", "energy_above_hull_meV_per_atom": 3, "magnetic_order": "none"}, "notes_on_the_results": {"notes": ["In 10²¹ V/m², Vzz comes out as +1.07 (asymmetry 0.11) at Ta2. That isn't given as a value, since it changes much with the k-points.", "At Nb1, a coarser mesh of k-points changes the gradient by 12%.", "At Nb2, a coarser mesh of k-points changes the gradient by 13%.", "At Nb3, a coarser mesh of k-points changes the gradient by 6%.", "At Nb4, a coarser mesh of k-points changes the gradient by 10%.", "By Löwdin's projections, Nb1's d orbitals hold 4.40 electrons, and dxy + dx²−y² − (dxz + dyz)/2 − dz² is −0.04, with z along the axis of Vzz; Nb3's d orbitals hold 4.40 electrons, and dxy + dx²−y² − (dxz + dyz)/2 − dz² is −0.02, with z along the axis of Vzz; Nb4's d orbitals hold 4.36 electrons, and dxy + dx²−y² − (dxz + dyz)/2 − dz² is −0.02, with z along the axis of Vzz. These counts move charge from anions to cations, so they compare only between sites with like neighbours, and to about 0.03 electron. A positive imbalance makes Vzz more positive, but uneven p orbitals, which aren't counted, often outweigh it.", "At Ta1, a coarser mesh of k-points may change the gradient by up to a quarter, or by 0.04 × 10²¹ V/m² where it is small."]}, "run_times": {"this_property": ["r²SCAN single point with electric field gradients, 2 runs (11 atoms): 14 s (525 k-points) and 16 s (960 k-points) on 16 vCPUs (AMD EPYC).", "r²SCAN single point (11 atoms, 525 k-points): 16 s on 16 vCPUs (AMD EPYC).", "Together these used 12 vCPU-minutes."]}}